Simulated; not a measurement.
{"formula": "Ba2Cu5F14", "space_group": "C2/c", "property": "refractive index and optical absorption", "method": {"name": "r²SCAN by independent particles, moved to HSE06's gap, without excitons, local fields, phonons or spin–orbit coupling", "program": "dft", "known_error": "We have no test on magnets, and in our tests on 54 other crystals with direct gaps over 1.2 eV, it missed the refractive index measured below the gap by 3% on average."}, "notes": ["The onsets share the error of HSE06's gap. In our tests on 44 magnetic insulators of 3d metals, HSE06 missed the measured gap, mostly an edge of absorption, by 0.7 eV on average, and was usually too wide.", "Coordinates of k are in the reciprocal axes of the conventional cell.", "The remaining notes are on the crystal's structure and ground state.", "r²SCAN can choose the wrong magnetic order, or give one to a crystal that really has none."], "caution": "Some of these results are doubtful; see the notes after them.", "structure": {"cell": {"a": 18.123, "b": 6.637, "c": 10.358, "beta": 117.19}, "sites": [["Ba", "8f", 0.1628, 0.1165, 0.1299], ["Cu", "4e", 0, 0.1471, 0.25], ["Cu", "8f", 0.0353, 0.3592, 0.6399], ["Cu", "8f", 0.1751, 0.3808, 0.4921], ["F", "8f", 0.0314, 0.0742, 0.6412], ["F", "8f", 0.0364, 0.3526, 0.1327], ["F", "8f", 0.0769, 0.3711, 0.8883], ["F", "8f", 0.1094, 0.1482, 0.3955], ["F", "8f", 0.1409, 0.3407, 0.6408], ["F", "8f", 0.2223, 0.3654, 0.3633], ["F", "8f", 0.2506, 0.4211, 0.1059]], "relaxed_in": "r²SCAN", "starting_structure": "a measured one from the Crystallography Open Database"}, "values": {"refractive_index_at_long_wavelengths": 1.56, "electronic_permittivity": 2.43, "refractive_index_at_589_nm": 1.58, "refractive_index_at_589_nm_by_polarisation": {"perpendicular to the ab plane": 1.54, "along b": 1.58, "along a": 1.6}, "birefringence_at_long_wavelengths": 0.05, "birefringence_at_589_nm": 0.056, "abbe_number": 49, "onset_of_direct_absorption_at_1_per_μm_eV": 4.6, "onset_above_band_gap_eV": 0.19, "onset_of_direct_absorption_at_10_per_μm_eV": 4.87, "direct_absorption_at_589_nm_per_μm": 0, "efficiency_of_an_ideal_solar_cell_0.5_μm_thick_by_direct_absorption_percent": 0.0}, "ground_state": {"method": "r²SCAN", "program": "dft", "energy_above_hull_meV_per_atom": 0, "magnetic_order": "antiferromagnetic"}, "notes_on_the_results": {"notes": ["Every transition is moved up by 3.24 eV, which makes the least direct gap 4.45 eV, as in HSE06. The band gap in HSE06 is 4.40 eV, and without phonons nothing is absorbed between the two.", "The transition across r²SCAN's least direct gap, at the zone-boundary point k = (0.5, 0.5, −0.5), is forbidden or nearly so: its Kane energy 2|p|²/m is under 0.01 eV. No transition at that point up to 3.0 eV higher has a mean Kane energy of 1 eV.", "Some polarisation reaches 1 per μm at 4.45 eV, and at 4.82 eV all of them do, a spread of 0.37 eV. The first polarisation lies at 12° from c and the last at 54° from a, 51° apart. In between, the strongest absorption falls back to 0.07 per μm, at 4.55 eV.", "Up to 11 eV, the mean ε₂, smoothed, has peaks of 0.88 at 5.3 eV, 0.83 at 6.1 eV, 0.71 at 6.6 eV and 1.2 at 8.9 eV.", "The shift exceeds the gap that it corrects, so the strength of the absorption near the edge is uncertain. Where that absorption is strong, the index is uncertain too, even at long wavelengths. In a magnet one shift for all transitions is crude, and those within an ion's own shell, which colour many such crystals, are missing.", "The remaining notes are on the crystal's structure and ground state.", "Without a U, the gap in r²SCAN of a compound with moments on an open d shell can be several times too narrow."]}, "run_times": {"this_property": ["HSE06 single point with band energies (42 atoms, 16 k-points, bands at 3 k-points, spin-polarised): 2.5 min on 32 vCPUs (AMD EPYC).", "r²SCAN single point with independent-particle optics, 2 runs (42 atoms, 72 k-points, spin-polarised): 3.2 min (1 k-point for the optics, 73 empty bands) and 1.7 h (141 empty bands) on 16 vCPUs (AMD EPYC).", "Together these used 29 vCPU-hours."]}}